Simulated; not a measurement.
{"formula": "In7Sn2Bi3", "space_group": "P2/m", "property": "plasma frequency and Fermi velocity", "method": {"name": "r²SCAN+rVV10", "program": "The DFT code and BoltzTraP2 26.3.1", "known_error": "In our tests on 28 metals, its plasma frequencies missed the measured ones by 13% in the median and were mostly too high, most of all in the magnets Fe and FeSn, at 1.7 and 2.6 times the measured."}, "notes": ["BoltzTraP2 interpolated the bands from 9774 irreducible k-points. The sums over the Fermi surface are at 300 K, without spin–orbit coupling. The plasma frequency is Drude's, unscreened. All electrons are taken to have one mean free path λ, which isn't calculated. Correlations that make electrons heavier are left out."], "caution": "The crystal's structure or ground state is in some doubt; see the notes after the results.", "values": {"plasma_frequency_eV": 5.88, "rms_fermi_velocity_1e5_m_per_s": 9.01, "resistivity_times_mean_free_path_1e-16_ohm_m2": 13.7, "lowest_plasma_frequency_eV": 5.37, "highest_plasma_frequency_eV": 6.39, "resistivity_times_mean_free_path_along_best_axis_1e-16_ohm_m2": 12.1, "resistivity_times_mean_free_path_along_worst_axis_1e-16_ohm_m2": 16.3}, "structure": {"cell": {"a": 6.405, "b": 3.225, "c": 16.255, "beta": 93.05}, "sites": [["In", "1a", 0, 0, 0], ["In", "2m", 0.2331, 0, 0.8333], ["In", "2n", 0.2311, 0.5, 0.1626], ["In", "2n", 0.2589, 0.5, 0.5103], ["Sn", "2n", -0.011, 0.5, 0.6658], ["Bi", "1e", 0.5, 0.5, 0], ["Bi", "2m", 0.4834, 0, 0.322]], "relaxed_in": "r²SCAN+rVV10", "starting_structure": "a calculated one from the Alexandria database"}, "ground_state": {"method": "r²SCAN+rVV10", "program": "dft", "energy_above_hull_meV_per_atom": 101, "magnetic_order": "none"}, "notes_on_the_results": {"notes": ["The plasma frequency is 6.39 eV along b, 5.82 normal to the bc plane and 5.37 along c, with a root mean square of 5.88. On their own k-mesh, these sums have 0.45 states per eV and atom at the Fermi level.", "The resistivity times λ is 12.1 × 10⁻¹⁶ Ω m² along b, 13.5 at 5° from a and 16.3 at 5° from the normal to the ab plane, with a harmonic mean of 13.7.", "The remaining notes are on the crystal's structure and ground state.", "The crystal's relaxation moved far from the starting structure."]}, "run_times": {"this_property": ["r²SCAN+rVV10 single point with band energies, 18 runs (12 atoms, 140 k-points): from 15 s (bands at 65 k-points) to 83 s (bands at 1,629 k-points) on 16 vCPUs, summing to 16 min.", "BoltzTraP2, band interpolation and Boltzmann transport, 4 runs (12 atoms): from 12 s (11 bands, 65 irreducible k-points) to 36 s (12 bands, 1,230 irreducible k-points) on 4 vCPUs (AMD EPYC), summing to 95 s.", "BoltzTraP2, band interpolation and Boltzmann transport, 2 runs (12 atoms, 12 bands): 36 s (3,465 irreducible k-points) and 3.6 min (9,774 irreducible k-points) on 32 vCPUs (AMD EPYC).", "Together these used 6.5 vCPU-hours."]}}